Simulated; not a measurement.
{"reaction": "MgCl(OMe) → MgCl + OMe", "what": "Loss of OMe from chloro(methoxo)magnesium as a radical, in the gas", "ligands": {"OMe": "methoxo"}, "about": "Each species is calculated as one uncharged molecule in vacuum, in its lowest form found, whatever its form in a real solid, liquid or vapour. Molecules are chosen to fill series, and some have never been made.", "series": ["Loss of OMe from MCl(OMe) as a radical, in the gas", "Loss of X from MgClX as a radical, in the gas", "Loss of OMe from Mg(OMe)Z as a radical, in the gas"], "method": {"program": "The DFT code, in Gaussian basis sets, with all electrons and scalar relativity (X2C).", "structures": "Shapes, conformers and spins were searched with the learned potential OrbMol-v2. The lowest few of each spin were then relaxed in PBE0-D3(BJ), which also gave the harmonic vibrations. That used x2c-TZVPPall on C and H, and the energies' basis on other atoms.", "energies": "Single points on those structures, each with a search for lower electronic states, in x2c-TZVPPall (quadruple zeta from K on) with added diffuse functions, and with no counterpoise correction. Open shells are unrestricted, and so is a singlet where that lowers it. Each species has the spin that is lowest in ωB97M-V, which is the main method. ωB97M(2) is a double hybrid.", "CCSD(T)": "On restricted Hartree–Fock orbitals, in x2c-TZVPPall, plus MP2's change on going to x2c-QZVPPall with added diffuse functions. Hf to Hg instead have cc-pwCVTZ-PP and cc-pwCVQZ-PP, with core potentials. The valence is correlated, with any shells just under it, and the rest is frozen. It isn't extrapolated to a complete basis.", "thermal_terms": "An ideal gas at 1 bar, of rigid rotors with PBE0-D3(BJ)'s unscaled harmonic vibrations. The entropy of modes under about 100 cm⁻¹ is damped by Grimme's formula. Only one conformer counts, so entropies and free energies of floppy molecules are rough. All the methods share these terms, and the spin–orbit shift.", "charges_and_bond_orders": "Intrinsic charges and spin populations come from the DFT code's own form of intrinsic atomic orbitals, and bond orders are Wiberg–Mayer indices in similar orbitals.", "spin_orbit_coupling": "Only degenerate radicals' first-order lowering is counted, from their PBE0 orbitals, or for a free atom from the DFT code's built-in PBE atom."}, "check_against_measurements": "This reaction counts as unchecked, as the check had too few cases like it. On 36 measured main-group bond enthalpies (nearly all to H, halogens or alkyls, and none of them to Ga or In), ωB97M-V is off by a mean of 10 kJ/mol (3.1%), and passes the marks that were set beforehand.", "check_of_the_search": "Of 139 random reactions that were searched again, with 2.5 times the effort and other random starts, 0 of 263 species and 2 of 32 saddles came out over 4 kJ/mol lower. The largest fall in a barrier was 41 kJ/mol (13%). The reaction enthalpies moved by a mean of 0.1 kJ/mol (0.04%). That leaves out 1 whose repeat hadn't ended.", "products_less_reactants": {"enthalpy_at_298_K_kJ_per_mol": {"ωB97M-V": 390.3, "PBE0-D3(BJ)": 361.3, "r²SCAN-D4": 363.1, "ωB97M(2)": 378.5, "CCSD(T)": 398.2}, "agreement": "The 5 values agree on its sign. They span 37 kJ/mol, or 9% of ωB97M-V's.", "its_parts_kJ_per_mol": {"ωB97M-V electronic energy": 403.1, "spin–orbit shift": -0.8, "PBE0-D3(BJ) zero-point energy": -13.5, "heating to 298 K": 1.5}, "PBE0-D3(BJ)_entropy_at_298_K_J_per_mol_K": 151, "ωB97M-V_Gibbs_energy_at_1_bar_kJ_per_mol": {"298 K": 345, "500 K": 313, "700 K": 281}, "D3(BJ)_dispersion's_part_of_PBE0's_value_kJ_per_mol": 2.7}, "the_broken_bond_in_PBE0-D3(BJ)": {"ligand": "OMe", "distances_Å": {"Mg–O": 1.749}, "bond_order": 0.3, "relaxed_force_constant_N_per_m": 380, "ligand's_intrinsic_charge_e": -0.88, "ligand's_Bader_charge_e": -0.88, "electronic_energy_to_part_the_unrelaxed_fragments_kJ_per_mol": 378, "their_relaxation_afterwards_kJ_per_mol": {"the rest": -1, "the ligand": -5}}, "ceilings_on_the_rate": {"method": "A rough ceiling, as no path was searched: the equilibrium constant, times the rate at which the two products would rejoin if every collision of hard spheres 5 Å across did so, and at most kT/h. A barrier to rejoining, a change of spin or the need to line up makes the real rate lower, perhaps by powers of ten. It's the forward rate alone, in the high-pressure limit, so a small molecule at a reactor's pressure can be far slower, and a surface far faster. The rates aren't checked against measurements, and an error of 10 kJ/mol changes one 8-fold at 300 °C. The methods share their entropies, whose error can be tenfold too, and isn't in the spread.", "200 °C": {"log10_of_the_rate_per_s": {"ωB97M-V": -25.1, "PBE0-D3(BJ)": -21.9, "r²SCAN-D4": -22.1, "ωB97M(2)": -23.8, "CCSD(T)": -26.0}, "spread_across_methods_in_powers_of_ten": 4.1, "in_ωB97M-V": {"set_by": "the products' parting", "ΔH_kJ_per_mol": 390, "log10_of_the_prefactor_of_exp(−ΔH/RT)_per_s": 17.9}}, "300 °C": {"log10_of_the_rate_per_s": {"ωB97M-V": -17.6, "PBE0-D3(BJ)": -14.9, "r²SCAN-D4": -15.1, "ωB97M(2)": -16.5, "CCSD(T)": -18.3}, "spread_across_methods_in_powers_of_ten": 3.4, "in_ωB97M-V": {"set_by": "the products' parting", "ΔH_kJ_per_mol": 389, "log10_of_the_prefactor_of_exp(−ΔH/RT)_per_s": 17.9}}, "400 °C": {"log10_of_the_rate_per_s": {"ωB97M-V": -12.3, "PBE0-D3(BJ)": -10.0, "r²SCAN-D4": -10.2, "ωB97M(2)": -11.4, "CCSD(T)": -12.9}, "spread_across_methods_in_powers_of_ten": 2.9, "in_ωB97M-V": {"set_by": "the products' parting", "ΔH_kJ_per_mol": 389, "log10_of_the_prefactor_of_exp(−ΔH/RT)_per_s": 17.9}}}, "species": [{"species": "MgCl(OMe)", "name": "chloro(methoxo)magnesium", "formula": "CH3ClMgO", "spin": "singlet", "starts_relaxed": {"by the learned potential": 32, "by DFT, until clearly higher": 3}, "in_PBE0-D3(BJ)": {"bonds_to_the_centre": [{"ligand": "Cl", "count": 1, "distances_Å": {"Mg–Cl": 2.176}, "bond_order": 0.39, "relaxed_force_constant_N_per_m": 204, "ligand's_intrinsic_charge_e": -0.8}, {"ligand": "OMe", "count": 1, "distances_Å": {"Mg–O": 1.749}, "bond_order": 0.3, "relaxed_force_constant_N_per_m": 380, "ligand's_intrinsic_charge_e": -0.88}], "angles_degrees": {"Cl–Mg–O": [180]}, "centre's_charge_e": {"intrinsic": 1.68, "Bader": 1.73}, "dipole_moment_D": 1.62, "highest_filled_level_eV": -7.44, "orbital_gap_eV": 6.0, "zero_point_energy_kJ_per_mol": 111.6, "entropy_at_298_K_J_per_mol_K": 316, "strongest_harmonic_infrared_bands_[cm⁻¹,km/mol]": [[142, 158], [706, 89], [1283, 403], [2977, 141], [3028, 120]], "atoms_Å": "Mg 0.000 0.000 0.000; Cl 1.043 -1.508 -1.171; C -1.512 2.164 1.678; O -0.841 1.212 0.941; H -1.888 1.753 2.624; H -0.862 3.013 1.927; H -2.375 2.564 1.130"}}, {"species": "MgCl", "name": "magnesium monochloride", "formula": "ClMg", "spin": "doublet", "⟨S²⟩_in_ωB97M-V": 0.751, "starts_relaxed": {"by the learned potential": 8, "by DFT, until clearly higher": 1}, "in_PBE0-D3(BJ)": {"bonds_to_the_centre": [{"ligand": "Cl", "count": 1, "distances_Å": {"Mg–Cl": 2.211}, "bond_order": 0.33, "relaxed_force_constant_N_per_m": 173, "ligand's_intrinsic_charge_e": -0.87}], "centre's_charge_e": {"intrinsic": 0.87, "Bader": 0.87}, "centre's_intrinsic_spin_population": 0.88, "dipole_moment_D": 3.41, "highest_filled_level_eV": -5.79, "orbital_gap_eV": 2.95, "zero_point_energy_kJ_per_mol": 2.7, "entropy_at_298_K_J_per_mol_K": 234, "strongest_harmonic_infrared_bands_[cm⁻¹,km/mol]": [[452, 73]], "atoms_Å": "Mg 0.000 0.000 0.000; Cl 0.024 0.766 2.074"}}, {"species": "OMe", "name": "methoxyl radical", "formula": "CH3O", "smiles": "C[O]", "spin": "doublet", "⟨S²⟩_in_ωB97M-V": 0.754}], "run_times": ["search over shapes, conformers and spins, with the learned potential OrbMol-v2, 3 runs (2 to 7 atoms): 16 to 27 s each on 4 vCPUs (AMD EPYC).", "PBE0-D3(BJ) relaxations and vibrations, in the DFT code, 3 runs (2 to 7 atoms): 16 to 105 s each on 4 vCPUs (AMD EPYC).", "single points in four functionals, with PBE0's charges and bond orders, in the DFT code, 3 runs (2 to 7 atoms): 14 to 45 s each on 4 vCPUs (AMD EPYC).", "CCSD(T) in a triple-zeta basis, and MP2 in a quadruple-zeta one, in the DFT code (7 atoms): 18 s on 8 vCPUs (AMD EPYC).", "CCSD(T) in a triple-zeta basis, and MP2 in a quadruple-zeta one, in the DFT code, 2 runs (2 to 5 atoms): 9 to 16 s each on 4 vCPUs (AMD EPYC).", "PBE0-D3(BJ) single points of the two unrelaxed fragments, in the DFT code (5 atoms): 12 s on 4 vCPUs (AMD EPYC)."]}